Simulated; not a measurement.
{"formula": "K2OsCdH6", "space_group": "P-3m1", "property": "relaxed structure and formation energy", "method": {"name": "r²SCAN", "program": "dft", "known_error": "On compounds other than oxides and halides in our tests, it missed measured formation enthalpies by 0.06 eV per atom and volumes by 1.6% on average. Its competing phases and elements may have used any of our builds. Put on one zero, their energies agreed within 0.13 meV per atom in nine of ten, but about one magnetic run in fifty ended in another state."}, "notes": ["A learned potential took the relaxation's first steps, and DFT finished it. No distortion of lower symmetry was looked for, except any that an order of spins or orbitals brings, so the crystal may be unstable against one.", "The values with spin–orbit coupling rest on a further run, with no atom moved. All the others leave it out.", "The hull is built from a list of measured and predicted phases of these elements, in the same method. Most of those were relaxed by a learned potential and then loosely by DFT, which in a few left the potential's cell as it was.", "In our tests the cohesive energies of 22 transition metals missed by 0.4 eV per atom on average, and a compound carries its elements' errors in proportion.", "The formation energy leaves out zero-point energy, which matters with so much hydrogen.", "The formation energy is relative to bcc K, hcp Os, hcp Cd and H₂ molecules.", "Our list of phases has no other structure of this formula, so none was compared.", "The gap in r²SCAN is typically 20 to 30% too narrow, by our tests."], "values": {"formation_energy_eV_per_atom": -0.256, "energy_above_hull_meV_per_atom": 6, "cohesive_energy_eV_per_atom": 2.75, "band_gap_eV": 2.36, "gap_is_direct": false, "least_direct_gap_eV": 2.68, "density_g_per_cm3": 4.09, "volume_Å3_per_atom": 15.7, "magnetic_order": "none", "formation_energy_with_spin_orbit_eV_per_atom": -0.252, "band_gap_with_spin_orbit_eV": 2.27, "least_direct_gap_with_spin_orbit_eV": 2.57, "dimensions_of_bonding": 3, "is_polar": false, "nearest_neighbours_Å": {"Os–H": 1.72, "Cd–H": 2.27, "K–H": 2.71}, "neighbours": {"K": "9 H (3 at 2.71 and 6 at 2.96 Å)", "Os": "6 H at 1.72 Å and 2 Cd at 2.61 Å (Cd–Os–Cd 180°) [OsH₆ octahedron, angles 84 to 96°]", "Cd": "6 H at 2.27 Å and 2 Os at 2.61 Å (Os–Cd–Os 180°)", "H": "1 Os at 1.72 Å, 1 Cd at 2.27 Å and 3 K (1 at 2.71 and 2 at 2.96 Å)"}, "shortest_distances_of_other_pairs_Å": {"K–Os": 3.55, "K–Cd": 3.76, "K–K": 3.96}, "lowest_mixture_of_other_formulas": [{"formula": "K3OsH7", "space_group": "P4_2/mnm", "share_of_atoms": 0.733, "formation_energy_eV_per_atom": -0.358, "structure_is_by_analogy": true}, {"formula": "H2", "share_of_atoms": 0.133}, {"formula": "Cd", "share_of_atoms": 0.1}, {"formula": "Os", "share_of_atoms": 0.033}], "energy_above_that_mixture_meV_per_atom": 6}, "structure": {"cell": {"a": 5.893, "c": 5.222}, "sites": [["K", "2d", "1/3", "2/3", 0.1932], ["Os", "1a", 0, 0, 0], ["Cd", "1b", 0, 0, 0.5], ["H", "6i", 0.1443, 0.8557, 0.8296]], "relaxed_in": "r²SCAN", "before_relaxation": {"source": "a calculated one from the Alexandria database", "space_group": "P-3m1", "cell": {"a": 5.89, "c": 5.26}, "sites": [["K", "2d", "1/3", "2/3", 0.1954], ["Os", "1a", 0, 0, 0], ["Cd", "1b", 0, 0, 0.5], ["H", "6i", 0.146, 0.854, 0.8337]]}}, "notes_on_the_results": {"notes": ["Through its 6 H, Os shares faces with 2 Cd. Through its 6 H, Cd shares faces with 2 Os. That count leaves out K.", "The relaxed crystal is itself among the listed phases, one from Alexandria.", "No moments survive from a start with parallel spins.", "The band gap is indirect, from M to L. The least direct gap lies at L."]}, "run_times": {"relaxation_and_ground_state": ["The learned potential PET-MAD, first guess at the structure, which DFT may not use (10 atoms): 12 s on 4 vCPUs (AMD EPYC).", "r²SCAN single point, 3 runs (10 atoms): from 7 s (80 k-points, spin-polarised) to 18 s (336 k-points) on 4 vCPUs, summing to 34 s.", "r²SCAN relaxation (10 atoms, 80 k-points, 5 steps): 8 s on 4 vCPUs (AMD EPYC).", "r²SCAN single point with band energies, 2 runs (10 atoms, 80 k-points): 6 s (bands at 12 k-points) and 8 s (bands at 52 k-points) on 4 vCPUs.", "r²SCAN+SOC single point with band energies (10 atoms, 48 k-points, bands at 9 k-points): 17 s on 4 vCPUs (Intel Xeon).", "Together these used 5.7 vCPU-minutes."]}}